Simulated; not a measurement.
{"formula": "Al(SO4)(OH)·3H2O", "space_group": "P-1", "property": "relaxed structure and formation energy", "method": {"name": "r²SCAN+rVV10", "program": "dft", "known_error": "On molecular and organic crystals with hydrogen in our tests, none with a Hubbard U, it put 14 formation energies 0.1 eV per atom below their measured enthalpies, and made volumes 5% too small, on average. Its competing phases and elements may have used any of our builds. Put on one zero, their energies agreed within 0.13 meV per atom in nine of ten, but about one magnetic run in fifty ended in another state."}, "notes": ["A learned potential took the relaxation's first steps, and DFT finished it. No distortion of lower symmetry was looked for, except any that an order of spins or orbitals brings, so the crystal may be unstable against one.", "The hull is built from a list of measured and predicted phases of these elements, in the same method. Most of those were relaxed by a learned potential and then loosely by DFT, which in a few left the potential's cell as it was.", "The formation energy leaves out zero-point energy, which matters with so much hydrogen.", "The cohesive energy is relative to free atoms, and not to free molecules.", "A label such as H1 counts that element's sites, in the structure's order.", "The formation energy is relative to fcc Al, H₂ molecules, orthorhombic S₈ and O₂ molecules.", "Our list of phases has no other structure of this formula, so none was compared.", "In a crystal of molecules, the gap in r²SCAN+rVV10 was typically 35 to 45% narrower than by G₀W₀ in our tests."], "values": {"formation_energy_eV_per_atom": -1.547, "energy_above_hull_meV_per_atom": 0, "cohesive_energy_eV_per_atom": 4.25, "band_gap_eV": 6.31, "gap_is_direct": false, "least_direct_gap_eV": 6.33, "density_g_per_cm3": 2.23, "volume_Å3_per_atom": 8.5, "magnetic_order": "none", "dimensions_of_bonding": 0, "is_polar": false, "nearest_neighbours_Å": {"H–O": 0.97, "S–O": 1.46, "Al–O": 1.87}, "neighbours": {"Al": "6 O at 1.87 to 1.91 Å [AlO₆ octahedron, angles 79 to 97°]", "H1, H2, H3, H4 and H6": "1 O at 0.99 to 1.00 Å, facing 1 O at 1.57 to 1.71 Å (O–H···O 164 to 176°)", "H5": "1 O at 0.97 Å, facing 1 O at 2.26 Å (O–H···O 165°)", "H7": "1 O at 0.98 Å, facing 1 O at 1.78 Å (O–H···O 171°)", "S": "4 O (1 at 1.46, 1 at 1.48 and 2 at 1.49 Å)", "O1, O2 and O8": "2 H at 0.98 to 1.00 Å (106 to 112° apart) and 1 Al at 1.88 to 1.89 Å", "O3": "1 H at 0.97 Å and 2 Al at 1.90 and 1.91 Å (Al–O–Al 101°)", "O4, O5 and O6": "1 S at 1.46 to 1.49 Å", "O7": "1 S at 1.49 Å and 1 Al at 1.87 Å (S–O–Al 144°)"}, "shortest_distances_of_other_pairs_Å": {"Al–Al": 2.95}, "lowest_mixture_of_other_formulas": [{"formula": "Al(SO4)(OH)·5H2O", "space_group": "P2_1/c", "share_of_atoms": 0.812, "formation_energy_eV_per_atom": -1.423, "structure_is_from": "the Materials Project"}, {"formula": "Al(SO4)(OH)", "space_group": "C2/c", "share_of_atoms": 0.188, "formation_energy_eV_per_atom": -2.051, "structure_is_from": "the Materials Project"}], "energy_above_that_mixture_meV_per_atom": -6}, "measured": ["Measured: density 2.11 g/cm³ (riotintoite, single crystal)."], "structure": {"cell": {"a": 5.483, "b": 7.445, "c": 7.641, "alpha": 73.49, "beta": 86.25, "gamma": 75.16}, "sites": [["Al", "2i", 0.1128, 0.1274, 0.3513], ["H", "2i", 0.1142, 0.793, 0.9445], ["H", "2i", 0.1519, 0.254, 0.0074], ["H", "2i", 0.1662, 0.5214, 0.6898], ["H", "2i", 0.174, 0.6399, 0.4801], ["H", "2i", 0.1797, 0.0803, 0.6857], ["H", "2i", 0.3692, 0.3835, 0.3131], ["H", "2i", 0.4433, 0.8328, 0.6494], ["S", "2i", 0.4213, 0.7778, 0.1969], ["O", "2i", 0.0244, 0.2442, 0.1046], ["O", "2i", 0.106, 0.6496, 0.6016], ["O", "2i", 0.1482, 0.0068, 0.6071], ["O", "2i", 0.3001, 0.2922, 0.8012], ["O", "2i", 0.3048, 0.6161, 0.2894], ["O", "2i", 0.3246, 0.8685, 0.0108], ["O", "2i", 0.3595, 0.9186, 0.3081], ["O", "2i", 0.3817, 0.2452, 0.3291]], "relaxed_in": "r²SCAN+rVV10", "before_relaxation": {"source": "a calculated one from the Open Quantum Materials Database", "space_group": "P-1", "cell": {"a": 5.408, "b": 7.322, "c": 7.498, "alpha": 74.4, "beta": 86.77, "gamma": 75.65}, "sites": [["Al", "2i", 0.1138, 0.1326, 0.3517], ["H", "2i", 0.1246, 0.7849, 0.9443], ["H", "2i", 0.1473, 0.2647, 0.0001], ["H", "2i", 0.1643, 0.5136, 0.687], ["H", "2i", 0.1757, 0.6334, 0.4717], ["H", "2i", 0.1802, 0.0843, 0.6921], ["H", "2i", 0.3823, 0.3862, 0.3093], ["H", "2i", 0.429, 0.8395, 0.6489], ["S", "2i", 0.4274, 0.7757, 0.1924], ["O", "2i", 0.0215, 0.254, 0.103], ["O", "2i", 0.1043, 0.6442, 0.596], ["O", "2i", 0.1507, 0.0065, 0.6111], ["O", "2i", 0.2884, 0.2931, 0.7999], ["O", "2i", 0.3088, 0.611, 0.2817], ["O", "2i", 0.3374, 0.8632, 0.0008], ["O", "2i", 0.3589, 0.9187, 0.3051], ["O", "2i", 0.3919, 0.2433, 0.3341]]}}, "notes_on_the_results": {"notes": ["Through its 6 O, Al shares an edge with 1 Al, and a corner with 1 S. Through its 4 O, S shares a corner with 1 Al.", "The strongest bonds, judged by their lengths, form separate Al₂H₁₄S₂O₁₆ groups, and the shortest contact between those is H–O at 1.57 Å. Between atoms other than H it is O–O at 2.57 Å.", "The relaxed crystal is itself among the listed phases, one from OQMD.", "No moments survive from a start with parallel spins.", "The band gap is indirect, from a point near k = (0.29, 0.51, −0.18) to Γ. The least direct gap lies at Γ. Here k is in the reciprocal axes of the conventional cell."]}, "run_times": {"relaxation_and_ground_state": ["The learned potential PET-MAD, first guess at the structure, which DFT may not use (34 atoms): 18 s on 4 vCPUs (AMD EPYC).", "r²SCAN+rVV10 single point (34 atoms, 36 k-points, spin-polarised): 16 s on 16 vCPUs (Intel Xeon).", "r²SCAN+rVV10 relaxation, 2 runs (34 atoms): 24 s (140 k-points, 2 steps) and 25 s (36 k-points, 10 steps) on 16 vCPUs (Intel Xeon).", "r²SCAN+rVV10 single point with band energies, 2 runs (34 atoms, 36 k-points): 13 s (bands at 150 k-points) and 14 s (bands at 37 k-points) on 16 vCPUs (Intel Xeon).", "Together these used 26 vCPU-minutes."]}}